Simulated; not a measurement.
{"formula": "Sr5Ca2Sn3N2", "space_group": "Cmmm", "property": "orbital make-up of the electronic states", "method": {"name": "r²SCAN, with Löwdin's projections of the states", "program": "our DFT code", "known_error": "In our tests on 61 crystals, our DFT code and VASP agreed within 0.05 eV on a centre and 1 point on a share nine times in ten, but another choice of orbitals often changes a share by 10 to 60% of itself, and typically moves a centre by 0.1 eV, or by 0.3 for an early metal's d and 0.7 for a metal's p."}, "notes": ["Our DFT code projects the states on free atoms' orbitals, made orthogonal by Löwdin's method, and our own script averages over energy, so counts and shares are approximate.", "A shell's centre is the mean energy of the middle 80% of its filled states, over all its element's atoms, and its marks are the means around their 10% and 90% points. Its count includes its share of the bonds, so a formally empty shell has one too.", "What a shell has below the lowest energy that is counted, as in the 2s bands of N, O and F, is left out, so its count can be short.", "Energies are from the Fermi level, and states are counted down to −12 eV, or −17 for Sn 5s. A shell may have gaps between its marks, so its centre is a mean and needn't be a level. Weight in a distant band can pull a mark far out, and the centre too.", "Densities of states are of both spins, and are converged to about 5%, except beside narrow peaks and in dips. Those at the Fermi level are averaged over about 0.1 eV, so beside a steep edge they take in its tail.", "The rest of the states lies in shells that aren't named, such as most elements' outer s, or in no orbital, as between the atoms. Most metals' empty p shells aren't projected on, so their neighbours' counts and shares take in part of that weight.", "The empty d shells of Sr and Ca are projected on for the shares, and not for the counts.", "The d shells of Sr and Ca are wide enough to take in part of the neighbours' states, so their weight at the Fermi level can be too high.", "These states are calculated without spin–orbit coupling, which would split Sn 5p."], "values": {"filled_shells": {"Sn 5s": {"electrons_per_atom": 1.7, "centre_eV": -6.8, "lower_mark_eV": -8.4, "upper_mark_eV": -4.8}, "Sn 5p": {"electrons_per_atom": 3.8, "centre_eV": -1.47, "lower_mark_eV": -3.3, "upper_mark_eV": -0.5}, "N 2p": {"electrons_per_atom": 4.9, "centre_eV": -1.61, "lower_mark_eV": -2.4, "upper_mark_eV": -1.0}}, "states_at_the_fermi_level_per_eV_per_atom": 0.18, "mean_states_per_eV_per_atom_in_ranges_from_the_fermi_level": {"−1.5 to 0 eV": 0.76, "−0.3 to 0 eV": 0.22, "0 to 0.3 eV": 0.1, "0 to 1.5 eV": 0.25}, "shares_at_the_fermi_level_percent": {"Sn 5p": 53, "Sr 4d": 18, "Ca 3d": 11, "Sn 5s": 6, "N 2p": 5, "the rest": 6}, "states_at_the_fermi_level_per_eV_per_atom_of_its_element": {"Sr 4d": 0.078, "Ca 3d": 0.12, "Sn 5s": 0.044, "Sn 5p": 0.38, "N 2p": 0.048}}, "structure": {"cell": {"a": 5.161, "b": 24.661, "c": 5.222}, "sites": [["Sr", "2a", 0, 0, 0], ["Sr", "4i", 0, 0.3985, 0], ["Sr", "4j", 0, 0.1014, 0.5], ["Ca", "4i", 0, 0.201, 0], ["Sn", "2c", 0.5, 0, 0.5], ["Sn", "4j", 0, 0.2877, 0.5], ["N", "4i", 0, 0.1102, 0]], "relaxed_in": "r²SCAN", "starting_structure": "a calculated one from the Open Quantum Materials Database"}, "ground_state": {"method": "r²SCAN", "program": "our DFT code", "energy_above_hull_meV_per_atom": 14, "magnetic_order": "none"}, "notes_on_the_results": {"notes": ["Within 1.5 eV of the Fermi level the density of states, per eV and atom and averaged over about 0.1 eV, is highest (1.37) at −1.20 eV. It stays above half of that from −1.68 to −0.63 eV, which reaches beyond those 1.5 eV. Within 1.5 eV of the Fermi level it is lowest (0.072) at +0.30 eV.", "The remaining notes are on the crystal's structure and ground state.", "Another structure of this formula, one from OQMD in space group Cmmm too but with its atoms arranged differently, lies 9 meV per atom below the crystal."]}, "run_times": {"this_property": ["Our DFT code, r²SCAN single point with density of states, 2 runs (12 atoms, 7×7×7 k-mesh, 13×13×13 k-mesh for the density of states): 90 s to 1.9 min each on 16 vCPUs (Intel Xeon).", "Of these, the runs added for the analysis of the shells (methods run: r²SCAN) used 24 vCPU-minutes.", "Of these, the runs added for the analysis of the Fermi level (methods run: r²SCAN) used 30 vCPU-minutes.", "A calculation may also rest on runs that weren't added for it."]}}